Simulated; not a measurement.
{"formula": "YSc5In4", "space_group": "P4/mmm", "property": "electric field gradients and quadrupole couplings", "method": {"name": "r²SCAN", "program": "dft", "known_error": "In our tests on 74 crystals, none a known magnet or with a U, 83 quadrupole couplings lay typically 10% from the measured ones, but small ones can be far off, and in four salts with nearly degenerate d orbitals Fe's Mössbauer splittings were mostly 1.6 to 3 times too large."}, "notes": ["The gradients are for atoms at rest. Vzz is the tensor's principal value of largest size. A coupling is the size of eQVzz/h, for the isotope's tabulated quadrupole moment Q (Stone, IAEA, INDC(NDS)-0833, 2021). A site's number counts its element's sites in the structure's order.", "Spin–orbit coupling is left out, which can move the gradients at and beside In. In our tests it moved some heavy elements' by next to nothing, and Bi's in Bi₂Se₃ by over half.", "The gradients are those of the magnetic state, whose order, uneven filling of the orbitals or slight distortion can give a site a gradient or an asymmetry that the structure's symmetry forbids. Where it makes a site's atoms differ, the largest is given. An NQR line leaves out the hyperfine field of that order, which would split it.", "The remaining notes are on the crystal's structure and ground state.", "r²SCAN can give a metal moments that are too large, or that the real one lacks, and can choose the wrong order."], "caution": "Some of these results are doubtful; see the notes after them.", "structure": {"cell": {"a": 3.314, "c": 21.537}, "sites": [["Y", "1a", 0, 0, 0], ["Sc", "1d", 0.5, 0.5, 0.5], ["Sc", "2h", 0.5, 0.5, 0.1166], ["Sc", "2h", 0.5, 0.5, 0.3076], ["In", "2g", 0, 0, 0.2119], ["In", "2g", 0, 0, 0.4037]], "relaxed_in": "r²SCAN", "starting_structure": "a calculated one from the Alexandria database"}, "values": {"sites": {"Y": {"Vzz_1e21_V_per_m2": -1.03, "asymmetry": 0.0}, "Sc1": {"Vzz_1e21_V_per_m2": 1.19, "asymmetry": 0.0, "isotope": "45Sc", "quadrupole_coupling_size_MHz": 6.33, "highest_NQR_line_MHz": 1.36}, "Sc2": {"Vzz_1e21_V_per_m2": 0.48, "asymmetry": 0.0, "isotope": "45Sc", "quadrupole_coupling_size_MHz": 2.57, "highest_NQR_line_MHz": 0.551}, "Sc3": {"Vzz_1e21_V_per_m2": 1.2, "asymmetry": 0.0, "isotope": "45Sc", "quadrupole_coupling_size_MHz": 6.38, "highest_NQR_line_MHz": 1.37}, "In1": {"Vzz_1e21_V_per_m2": -10.1, "asymmetry": 0.0, "Vzz_axis": "along c", "isotope": "115In", "quadrupole_coupling_size_MHz": 188, "highest_NQR_line_MHz": 31.4}, "In2": {"Vzz_1e21_V_per_m2": -10.1, "asymmetry": 0.0, "Vzz_axis": "along c", "isotope": "115In", "quadrupole_coupling_size_MHz": 188, "highest_NQR_line_MHz": 31.3}}}, "ground_state": {"method": "r²SCAN", "program": "dft", "energy_above_hull_meV_per_atom": 107, "magnetic_order": "antiferromagnetic", "kind_of_order_is_decided_in_this_method": false}, "notes_on_the_results": {"notes": ["By Löwdin's projections, In1's p orbital along the axis of Vzz holds 1.02 electrons, and the two across it 0.79 each on average; In2's p orbital along the axis of Vzz holds 0.98 electrons, and the two across it 0.78 each on average. These counts move charge from anions to cations, so they compare only between sites with like neighbours, and to about 0.03 electron. In our tests such counts followed large changes of a gradient, but not always those of about 10%.", "At Y, Sc1, Sc2 and Sc3, a coarser mesh of k-points may change the gradient by up to a quarter, or by 0.04 × 10²¹ V/m² where it is small.", "The remaining notes are on the crystal's structure and ground state.", "The magnetic order is undecided, since the lowest states are too close to rank with confidence."]}, "run_times": {"this_property": ["r²SCAN single point with electric field gradients, 2 runs (20 atoms, spin-polarised): 58 s (242 k-points) and 71 s (392 k-points) on 16 vCPUs (AMD EPYC).", "r²SCAN single point (20 atoms, 242 k-points, spin-polarised): 77 s on 16 vCPUs (AMD EPYC).", "Together these used 55 vCPU-minutes."]}}